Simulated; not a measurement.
{"material": "P4/mmm FePd(001) on Pa-3 PdAs₂(100)", "family": "joints between two conductors", "design": {"substrate": "PdAs2", "film": "FePd", "fit": 1}, "method": "One abrupt interface between two stoichiometric slabs in vacuum, at 0 K, with the film strained to the substrate. Indices are on the axes of each space group's standard setting. Each crystal was relaxed beforehand in r²SCAN+rVV10 in VASP. The learned potential PET-MAD ranked its faces and endings, and with D3 chose the arrangement, and but for magnetic metals and some other magnets set the film's thinning and inner displacements and each slab's far face, which DFT holds as they are. r²SCAN+rVV10 in our DFT code (PAW, 480 eV, dipole correction) relaxed up to 6 Å on each side of the interface, and the same atoms of each slab alone, for up to three pairs of endings. The values are those of the pair with the highest work of separation less the cost of its two cuts, which is the potential's less what the bare slabs gain in DFT.", "check_against_measurements": {"summary": "The works were compared with published values for 30 pairs. The 6 pairs of solid elements, whose values rest on estimated surface energies, were 0.27 J/m² off (root mean square), but the 24 of a metal on a carbide, nitride or boride, mostly measured as liquid drops and then raised by 28% (the median by which the solid metals' calculated surface energies exceed their liquids' measured surface tensions), were 1.3 J/m² too high on average, and their differences hardly beat predicting none (1.15 against 1.26 J/m²). The work functions of 41 faces, nearly all of elements, were 0.31 eV off, and 0.11 eV too low on average. Works between other compounds, and the distance, are unchecked. About a fifth of the library was added after this comparison: most of its magnets, ordered alloys and semimetals, every crystal of over 24 atoms, and those with Pr, Nd or a noble gas.", "properties": {"work of separation": {"bar": "missed, with an error in a change of 1.18 J/m², against a bar of 0.45 and 1.44 for predicting no change", "least_change_taken_as_resolved": "1.45 J/m²"}, "contact potential": {"bar": "missed, with an error in a change of 0.41 eV, against a bar of 0.30 and 0.82 for predicting no change", "least_change_taken_as_resolved": "0.45 eV"}}}, "warnings": ["r²SCAN often makes a magnetic metal's moments too large, as it may FePd's.", "Nothing tests how far the two crystals would react in time, or whether this interface could be grown. Other faces, endings or oxygen contents can give very different values."], "substrate": {"formula": "PdAs2", "space_group": "Pa-3", "lattice_lengths_A": [6.01, 6.01, 6.01], "face": "(100)", "cells_in_the_ending": 1, "outer_planes_before_relaxing": "As₂, Pd₂ at 0.7 Å, As₂ at 1.4 Å", "on_the_relaxed_bare_face": "each element's outermost atom lies at a depth of 0.0 Å for As and 0.8 Å for Pd", "bare_work_function_eV": 5.16}, "film": {"formula": "FePd", "space_group": "P4/mmm", "lattice_lengths_A": [2.7, 2.7, 3.721], "face": "(001)", "cells_in_the_ending": 1, "outer_planes_before_relaxing": "Fe, Pd at 1.9 Å", "on_the_relaxed_bare_face": "each element's outermost atom lies at a depth of 0.0 Å for Fe and 1.8 Å for Pd", "note": "The lattice lengths are the unstrained crystal's, and the bare levels the strained film's.", "bare_work_function_eV": 4.47}, "fit": "5 cells of FePd(001) on 1 of PdAs₂(100), with [2-10] along [010], in 36.1 Å² and 64 atoms; the film is strained by −0.4% and −0.4% in the plane and +0.5% along its normal", "values": {"work_of_separation_J_per_m2": 3.08, "shortest_distance_across_A": 2.38, "contact_potential_eV": -0.7}, "standard_errors": {}, "definitions": {"work_of_separation_J_per_m2": "The energy to part the interface into two relaxed slabs, with the film still strained.", "shortest_distance_across_A": "The shortest distance between an atom of the substrate and one of the film.", "contact_potential_eV": "The film's work function less the substrate's, on the bare faces that join."}, "search": ["the learned potential PET-MAD, with D3's dispersion, relaxed 32 placings of 2 pairs of endings, and has a work of separation of 4.10 J/m² for this one", "PdAs₂ ends, before relaxing and in one cell of its face, in As₂, Pd₂ at 0.7 Å, As₂ at 1.4 Å", "FePd ends, before relaxing and in one cell of its face, in Fe, Pd at 1.9 Å", "the potential has no spin, and was given Cr in place of Fe", "in the search, magnetic FePd kept its bulk's structure throughout"], "other_endings": [], "bonding": "shortest distance across 2.38 Å (Fe–As, the film's atom first); contacts within 1.17 times their covalent radii and 0.7 Å of both atoms' shortest: Fe–As 22.1 per nm² at 2.38–2.88 Å, Fe–Pd 13.8 per nm² at 2.59–3.15 Å", "magnetism": ["bulk FePd is ferromagnetic, with 3.2 µB on Fe and 3.5 µB for each formula unit, which came lowest from 6 collinear starts in VASP's r²SCAN before it was relaxed, by 87 meV for each magnetic atom; longer and non-collinear orders weren't tried, and the real crystal's may differ", "in our DFT code's spheres, which differ from VASP's, its magnetic atoms nearest the interface have 3.0 to 3.2 µB on Fe, against 3.3 µB on Fe at the bare face; inside the slab they have 3.2 µB on Fe", "with spins started as in the bulk, the joined cell has 69.4 µB, and its parts 69.8"], "moments_of_the_structures_atoms_bohr_magnetons": [-0.01, -0.01, -0.0, -0.0, -0.0, -0.0, 0.0, 0.0, -0.0, -0.0, 0.01, 0.01, -0.0, -0.0, -0.0, -0.0, -0.03, -0.01, 0.04, 0.05, 0.05, 0.04, -0.03, -0.03, 0.3, 3.31, 0.38, 3.24, 0.38, 3.24, 0.37, 3.04, 0.3, 3.31, 0.38, 3.24, 0.38, 3.24, 0.39, 3.12, 0.3, 3.31, 0.38, 3.24, 0.38, 3.24, 0.39, 3.15, 0.3, 3.31, 0.38, 3.24, 0.38, 3.25, 0.4, 3.15, 0.3, 3.31, 0.38, 3.24, 0.38, 3.24, 0.39, 3.04], "structure": {"cell_A": [[6.01, 0.0, 0.0], [0.0, 6.01, 0.0], [0.0, 0.0, 38.4]], "symbols": "As As Pd Pd As As As As Pd Pd As As As As Pd Pd As As As As Pd Pd As As Pd Fe Pd Fe Pd Fe Pd Fe Pd Fe Pd Fe Pd Fe Pd Fe Pd Fe Pd Fe Pd Fe Pd Fe Pd Fe Pd Fe Pd Fe Pd Fe Pd Fe Pd Fe Pd Fe Pd Fe", "substrate_atoms": 24, "positions_from_the_learned_potential_A": [[3.78, 3.87, 6.61], [5.23, 0.87, 6.61], [5.96, 3.07, 7.36], [3.05, 0.06, 7.36], [2.32, 2.39, 7.84], [0.68, 5.4, 7.84], [3.71, 5.3, 9.6], [5.3, 2.3, 9.59], [0.01, 6.0, 10.27], [3.0, 3.0, 10.27], [2.3, 0.7, 10.95], [0.71, 3.71, 10.95], [3.72, 3.72, 12.56], [5.31, 0.67, 12.61], [0.01, 2.99, 13.26], [2.99, 0.0, 13.28], [2.32, 2.31, 13.9], [0.67, 5.28, 14.05], [3.66, 5.31, 15.67], [5.29, 2.22, 15.56], [5.85, 5.97, 16.45], [3.06, 3.01, 16.16], [2.14, 0.78, 17.05], [0.72, 3.49, 17.1], [0.77, 3.33, 31.79], [1.37, 5.13, 29.92], [0.77, 3.33, 28.05], [1.37, 5.13, 26.18], [0.77, 3.33, 24.31], [1.37, 5.13, 22.44], [0.77, 3.33, 20.57], [1.37, 5.13, 18.7], [1.97, 0.93, 31.79], [2.58, 2.73, 29.92], [1.97, 0.93, 28.05], [2.58, 2.73, 26.18], [1.97, 0.93, 24.31], [2.58, 2.73, 22.44], [1.97, 0.93, 20.57], [2.58, 2.73, 18.7], [4.38, 2.13, 31.79], [4.98, 3.93, 29.92], [4.38, 2.13, 28.05], [4.98, 3.93, 26.18], [4.38, 2.13, 24.31], [4.98, 3.93, 22.44], [4.38, 2.13, 20.57], [4.98, 3.93, 18.7], [5.58, 5.73, 31.79], [0.17, 1.53, 29.92], [5.58, 5.73, 28.05], [0.17, 1.53, 26.18], [5.58, 5.73, 24.31], [0.17, 1.53, 22.44], [5.58, 5.73, 20.57], [0.17, 1.53, 18.7], [3.18, 4.53, 31.79], [3.78, 0.33, 29.92], [3.18, 4.53, 28.05], [3.78, 0.33, 26.18], [3.18, 4.53, 24.31], [3.78, 0.33, 22.44], [3.18, 4.53, 20.57], [3.78, 0.33, 18.7]], "relaxed_positions_A": [[3.78, 3.87, 6.61], [5.23, 0.87, 6.61], [5.96, 3.07, 7.36], [3.05, 0.06, 7.36], [2.32, 2.39, 7.84], [0.68, 5.4, 7.84], [3.71, 5.3, 9.6], [5.3, 2.3, 9.59], [0.01, 6.0, 10.27], [3.0, 3.0, 10.27], [2.3, 0.7, 10.95], [0.71, 3.71, 10.95], [3.71, 3.7, 12.57], [5.32, 0.68, 12.58], [-0.0, 2.98, 13.25], [3.01, -0.02, 13.26], [2.31, 2.28, 13.91], [0.69, 5.28, 13.97], [3.68, 5.33, 15.65], [5.31, 2.3, 15.6], [5.92, 6.04, 16.34], [3.07, 3.03, 16.2], [2.19, 0.82, 16.94], [0.76, 3.73, 17.0], [0.66, 3.6, 31.75], [1.26, 5.4, 29.88], [0.66, 3.6, 28.01], [1.26, 5.4, 26.14], [0.66, 3.6, 24.27], [1.27, 5.39, 22.4], [0.64, 3.59, 20.53], [1.2, 5.45, 18.76], [1.86, 1.19, 31.75], [2.46, 3.0, 29.88], [1.86, 1.19, 28.01], [2.46, 3.0, 26.14], [1.86, 1.19, 24.27], [2.47, 3.01, 22.39], [1.86, 1.19, 20.56], [2.43, 2.98, 18.71], [4.26, 2.4, 31.75], [4.86, 4.2, 29.88], [4.26, 2.4, 28.01], [4.86, 4.2, 26.14], [4.26, 2.4, 24.27], [4.85, 4.2, 22.4], [4.27, 2.4, 20.48], [4.81, 4.21, 18.55], [5.47, 6.0, 31.75], [0.06, 1.79, 29.88], [5.47, 6.0, 28.01], [0.06, 1.79, 26.14], [5.47, 6.0, 24.27], [0.05, 1.79, 22.4], [5.46, 6.01, 20.55], [0.04, 1.78, 18.61], [3.06, 4.8, 31.75], [3.66, 0.59, 29.88], [3.06, 4.8, 28.01], [3.66, 0.59, 26.14], [3.06, 4.8, 24.27], [3.66, 0.6, 22.4], [3.07, 4.8, 20.49], [3.82, 0.56, 18.65]], "largest_force_eV_per_A": 0.039}, "run_times": ["structure search with the learned potential PET-MAD and D3 (64 atoms): 89 s on 16 vCPUs (Intel Xeon).", "r²SCAN+rVV10 relaxation of a slab in our DFT code, 3 runs (24 to 64 atoms): 42 to 1,659 s each on 16 vCPUs (AMD EPYC, Intel Xeon).", "r²SCAN+rVV10 single point of a slab in our DFT code, 3 runs (24 to 64 atoms): 67 to 307 s each on 16 vCPUs (AMD EPYC, Intel Xeon)."]}